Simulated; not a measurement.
{"series": "elimination from an adsorbed fragment, as the face changes (reaction: SiH₃* → SiH* + H₂(g); crystal: Si; cover of the other sites: H)", "what_changes": "the face", "about": "These values are gathered from the members' own records, and the series may have further members that aren't given here. A pair of members is compared in the methods that have both. The methods disagree on it if two put it in opposite orders, each by more than any stated margin, and it's otherwise too close to tell if one is within that margin. Signs are counted likewise. A percentage is null where the mean size is within the margin. Agreement between methods doesn't show that they're right.", "quantities": [{"quantity": "the largest rise on the whole way from the reactants to the products, any desorption included, in eV", "methods_and_checks": ["Plane-wave PAW DFT on slabs in the DFT code, with no zero-point terms. A learned potential proposed the structures, r²SCAN+rVV10 converged them, and any other method is a single point on those. This sort of step hasn't been checked against measurements. Where 17 of our saddles' energies from the gas were set against experiments, mostly for small molecules on silicon and metals, r²SCAN+rVV10 was off by 0.38 eV on average (70% of their mean size), and too low in 16. On the same structures the error was 0.30 eV (55%) in rev-vdW-DF2, 0.28 eV (51%) in RPBE. RPBE has no dispersion term, so can put a state that dispersion binds, as it does a large adsorbed molecule, far too high. The methods' agreement is therefore also counted without it. A value “on a cluster” is a hybrid's on the slab, corrected to the named method on a cluster that is cut from it, and so isn't independent of that hybrid's."], "members": [{"member": "(001)-2×1, at the two atoms of one dimer (Si–SiH₃ and Si–H)", "r²SCAN+rVV10": 2.15, "CCSD(T) on a cluster": 2.29, "HSE06-D3(BJ)": 2.16, "rev-vdW-DF2": 2.02, "RPBE": 2.1, "ωB97M-V": 2.22}, {"member": "(110), at two bonded surface atoms (Si–SiH₃ and Si–H)", "note": "Its own record lists a doubt.", "r²SCAN+rVV10": 2.18, "CCSD(T) on a cluster": 2.29, "HSE06-D3(BJ)": 2.15, "rev-vdW-DF2": 1.97, "RPBE": 2.0, "ωB97M-V": 2.25}], "agreement": {"margin": 0.03, "all methods but CCSD(T) on a cluster and RPBE": {"on_each_member's_sign": {"agree": 2, "disagree": 0}, "on_each_pair's_order": {"agree": 0, "disagree": 0, "too_close_to_tell": 1}}, "all methods": {"on_each_member's_sign": {"agree": 2, "disagree": 0}, "on_each_pair's_order": {"agree": 0, "disagree": 0, "too_close_to_tell": 1}}, "HSE06-D3(BJ) against r²SCAN+rVV10": {"on_each_member's_sign": {"agree": 2, "disagree": 0}, "on_each_pair's_order": {"agree": 0, "disagree": 0, "too_close_to_tell": 1}, "mean_difference": -0.01, "mean_absolute_difference_as_percent_of_the_mean_size": 0.9, "mean_absolute_difference_in_changes_between_members_as_percent_of_their_mean_size": 133.3}, "rev-vdW-DF2 against r²SCAN+rVV10": {"on_each_member's_sign": {"agree": 2, "disagree": 0}, "on_each_pair's_order": {"agree": 0, "disagree": 0, "too_close_to_tell": 1}, "mean_difference": -0.17, "mean_absolute_difference_as_percent_of_the_mean_size": 7.9, "mean_absolute_difference_in_changes_between_members_as_percent_of_their_mean_size": 266.7}, "ωB97M-V against r²SCAN+rVV10": {"on_each_member's_sign": {"agree": 2, "disagree": 0}, "on_each_pair's_order": {"agree": 0, "disagree": 0, "too_close_to_tell": 1}, "mean_difference": 0.07, "mean_absolute_difference_as_percent_of_the_mean_size": 3.2, "mean_absolute_difference_in_changes_between_members_as_percent_of_their_mean_size": 0.0}, "CCSD(T) on a cluster against r²SCAN+rVV10": {"on_each_member's_sign": {"agree": 2, "disagree": 0}, "on_each_pair's_order": {"agree": 0, "disagree": 0, "too_close_to_tell": 1}, "mean_difference": 0.125, "mean_absolute_difference_as_percent_of_the_mean_size": 5.8, "mean_absolute_difference_in_changes_between_members_as_percent_of_their_mean_size": 100.0}, "RPBE against r²SCAN+rVV10": {"on_each_member's_sign": {"agree": 2, "disagree": 0}, "on_each_pair's_order": {"agree": 0, "disagree": 0, "too_close_to_tell": 1}, "mean_difference": -0.115, "mean_absolute_difference_as_percent_of_the_mean_size": 5.3, "mean_absolute_difference_in_changes_between_members_as_percent_of_their_mean_size": 433.3}}}, {"quantity": "the reaction energy, in eV", "methods_and_checks": ["Plane-wave PAW DFT on slabs in the DFT code, with no zero-point terms. A learned potential proposed the structures, r²SCAN+rVV10 converged them, and any other method is a single point on those. This sort of step hasn't been checked against measurements. Where 17 of our saddles' energies from the gas were set against experiments, mostly for small molecules on silicon and metals, r²SCAN+rVV10 was off by 0.38 eV on average (70% of their mean size), and too low in 16. On the same structures the error was 0.30 eV (55%) in rev-vdW-DF2, 0.28 eV (51%) in RPBE. RPBE has no dispersion term, so can put a state that dispersion binds, as it does a large adsorbed molecule, far too high. The methods' agreement is therefore also counted without it. A value “on a cluster” is a hybrid's on the slab, corrected to the named method on a cluster that is cut from it, and so isn't independent of that hybrid's."], "members": [{"member": "(001)-2×1, at the two atoms of one dimer (Si–SiH₃ and Si–H)", "r²SCAN+rVV10": 2.08, "CCSD(T) on a cluster": 2.18, "HSE06-D3(BJ)": 2.08, "rev-vdW-DF2": 1.89, "RPBE": 1.84, "ωB97M-V": 2.12}, {"member": "(110), at two bonded surface atoms (Si–SiH₃ and Si–H)", "note": "Its own record lists a doubt.", "r²SCAN+rVV10": 2.12, "HSE06-D3(BJ)": 2.12, "rev-vdW-DF2": 1.86, "RPBE": 1.8, "ωB97M-V": 2.27}], "agreement": {"margin": 0.03, "all methods but CCSD(T) on a cluster and RPBE": {"on_each_member's_sign": {"agree": 2, "disagree": 0}, "on_each_pair's_order": {"agree": 0, "disagree": 0, "too_close_to_tell": 1}}, "all methods": {"on_each_member's_sign": {"agree": 2, "disagree": 0}, "on_each_pair's_order": {"agree": 0, "disagree": 1}}, "HSE06-D3(BJ) against r²SCAN+rVV10": {"on_each_member's_sign": {"agree": 2, "disagree": 0}, "on_each_pair's_order": {"agree": 1, "disagree": 0}, "mean_difference": 0.0, "mean_absolute_difference_as_percent_of_the_mean_size": 0.0, "mean_absolute_difference_in_changes_between_members_as_percent_of_their_mean_size": 0.0}, "rev-vdW-DF2 against r²SCAN+rVV10": {"on_each_member's_sign": {"agree": 2, "disagree": 0}, "on_each_pair's_order": {"agree": 0, "disagree": 0, "too_close_to_tell": 1}, "mean_difference": -0.225, "mean_absolute_difference_as_percent_of_the_mean_size": 10.7, "mean_absolute_difference_in_changes_between_members_as_percent_of_their_mean_size": 175.0}, "ωB97M-V against r²SCAN+rVV10": {"on_each_member's_sign": {"agree": 2, "disagree": 0}, "on_each_pair's_order": {"agree": 1, "disagree": 0}, "mean_difference": 0.095, "mean_absolute_difference_as_percent_of_the_mean_size": 4.5, "mean_absolute_difference_in_changes_between_members_as_percent_of_their_mean_size": 275.0}, "RPBE against r²SCAN+rVV10": {"on_each_member's_sign": {"agree": 2, "disagree": 0}, "on_each_pair's_order": {"agree": 0, "disagree": 1}, "mean_difference": -0.28, "mean_absolute_difference_as_percent_of_the_mean_size": 13.3, "mean_absolute_difference_in_changes_between_members_as_percent_of_their_mean_size": 200.0}}}]}